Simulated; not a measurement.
{"formula": "CdMoTeO6", "space_group": "P-42_1m", "property": "an insulator's quasiparticle gap, as photoemission measures it", "method": {"name": "G₀W₀, starting from the crystal as relaxed in r²SCAN+rVV10", "program": "dft", "settings": {"start": "HSE06"}, "as_run": ["G₀W₀ from HSE06, by the DFT code, on the structure that r²SCAN+rVV10 relaxed in the DFT code, with the screening's full dependence on frequency and without spin–orbit coupling or phonons."], "by_quantity": ["band gap, least direct gap: G₀W₀ from HSE06"], "in_general": "One step of many-body perturbation theory corrects a starting functional's band edges for screened exchange and correlation. Excitons, phonons and spin–orbit coupling, which usually lower absorption edges, are left out. Started from r²SCAN it averaged 0.1 eV above 24 simple solids' measured gaps, and started from HSE06 0.3, scattering by 0.2. From r²SCAN, shallow filled d levels left gaps too narrow, by 1.4 eV in CuCl and 0.5 in ZnO, probably partly because our basis is incomplete. The DFT code calculates the quasiparticle levels. Our own scripts extrapolate them in plane waves and k-points, interpolate the corrections onto the crystal's denser bands, and for heavy atoms may estimate spin–orbit coupling from its effect in r²SCAN."}, "notes": ["G₀W₀ from HSE06, by the DFT code, on the structure that r²SCAN+rVV10 relaxed in the DFT code, with the screening's full dependence on frequency and without spin–orbit coupling or phonons."], "values": {"band_gap_by_G₀W₀_from_HSE06_in_eV": 5.32, "least_direct_gap_by_G₀W₀_from_HSE06_in_eV": 5.38, "excess_of_the_least_direct_gap_over_the_band_gap_by_G₀W₀_from_HSE06_in_eV": 0.06}, "structure": {"cell": {"a": 5.261, "c": 8.991}, "sites": [["Cd", "2a", 0, 0, 0], ["Mo", "2c", 0, 0.5, 0.3155], ["Te", "2c", 0, 0.5, 0.7383], ["O", "4e", 0.1821, 0.6821, 0.4321], ["O", "4e", 0.2823, 0.7823, 0.7869], ["O", "4e", 0.306, 0.806, 0.1258]], "relaxed_in": "r²SCAN+rVV10", "starting_structure": "a measured one from the Crystallography Open Database"}, "notes_on_the_results": {"notes": ["Band gap by G₀W₀: 5.32 eV, indirect, from A to R. The least direct gap is 5.38 eV, at R. Other k-points, in another valley or along a flat band, lie so near an edge in energy that whether the gap is direct is too close to tell. Taken at face value, the valence band is about as high at a point near k = (0.38, 0.25, 0.5) as at A, and the conduction band is 0.03 eV higher at X than at R. In r²SCAN+rVV10 the valence-band top is at a point near k = (0.21, 0, 0.5), where G₀W₀'s band is too near its own top to tell which is higher. Here k is in the reciprocal axes of the conventional cell.", "In HSE06, G₀W₀'s two edge states lie 4.33 eV apart. With bare exact exchange in place of HSE06's exchange and correlation they would lie 11.8 eV apart, so screening takes back 6.5 eV. The quasiparticles' weights Z are 0.80 at the top and 0.81 at the bottom.", "Convergence: 32 k-points, with the screening and the empty bands cut off at 100 eV, give an unconverged 5.20 eV. Extrapolating the mesh, from 8 and 32 points, changes that by −0.01 eV. Extrapolating the basis, by runs with harder PAW files and cutoffs of up to 260 eV on a coarser mesh, from r²SCAN, and by a remainder that is fitted to higher cutoffs in small cells, changes it by +0.14 eV. The numerical error is about ±0.06 eV, mostly from the basis."], "on_the_method": {"caveats": ["The numerical error is about ±0.06 eV, mostly from the basis."], "uncertainty_of_the_calculation": {"band gap": "0.06 eV"}}}, "run_times": {"this_calculation": ["G₀W₀@HSE06 quasiparticle energies with their ground state (18 atoms, 8 k-points, 651 bands, 100 eV screening cutoff): 1.7 min on 4 vCPUs (AMD EPYC).", "G₀W₀@HSE06 quasiparticle energies with their ground state (18 atoms, 32 k-points, 651 bands, 100 eV screening cutoff): 4.0 min on 16 vCPUs (Intel Xeon).", "G₀W₀@r²SCAN quasiparticle energies with their ground state, 3 runs (18 atoms, 4 k-points): from 16 s (651 bands, 100 eV screening cutoff) to 68 s (1,284 bands, 165 eV screening cutoff) on 4 vCPUs (AMD EPYC), summing to 1.9 min.", "G₀W₀@r²SCAN quasiparticle energies with their ground state (18 atoms, 4 k-points, 2,455 bands, 260 eV screening cutoff): 52 s on 16 vCPUs (AMD EPYC).", "r²SCAN+rVV10 single point with band energies (18 atoms, 36 k-points, bands at 3 k-points): 9 s on 4 vCPUs (AMD EPYC).", "r²SCAN single point, 2 runs (18 atoms): 18 s (36 k-points) and 24 s (150 k-points) on 4 vCPUs (AMD EPYC).", "r²SCAN single point with band energies, 4 runs (18 atoms, 36 k-points): from 9 s (bands at 3 k-points) to 32 s (bands at 45 k-points) on 4 vCPUs (AMD EPYC), summing to 81 s.", "r²SCAN+SOC single point with band energies (18 atoms, 36 k-points, with a search for the band edges over many further k-points): 16 s on 16 vCPUs (AMD EPYC).", "Together these used 1.8 vCPU-hours."]}}